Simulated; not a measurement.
{"formula": "Sn3AsTeSe", "space_group": "P2_1/m", "property": "orbital make-up of the electronic states", "method": {"name": "r²SCAN+rVV10, with Löwdin's projections of the states", "program": "our DFT code", "known_error": "In our tests on 61 crystals, our DFT code and VASP agreed within 0.05 eV on a centre and 1 point on a share nine times in ten, but another choice of orbitals often changes a share by 10 to 60% of itself, and typically moves a centre by 0.1 eV, or by 0.3 for an early metal's d and 0.7 for a metal's p."}, "notes": ["Our DFT code projects the states on free atoms' orbitals, made orthogonal by Löwdin's method, and our own script averages over energy, so counts and shares are approximate.", "A shell's centre is the mean energy of the middle 80% of its filled states, over all its element's atoms, and its marks are the means around their 10% and 90% points. Its count includes its share of the bonds, so a formally empty shell has one too.", "Energies are from the Fermi level, and states are counted down to −17 eV. A shell may have gaps between its marks, so its centre is a mean and needn't be a level. Weight in a distant band can pull a mark far out, and the centre too.", "Densities of states are of both spins, and are converged to about 5%, except beside narrow peaks and in dips. Those at the Fermi level are averaged over about 0.1 eV, so beside a steep edge they take in its tail.", "The rest of the states lies in shells that aren't named, such as most elements' outer s, or in no orbital, as between the atoms.", "These states are calculated without spin–orbit coupling, which would split Se 4p, Sn 5p and Te 5p."], "structure": {"cell": {"a": 7.269, "b": 4.118, "c": 11.346, "beta": 101.87}, "sites": [["Sn", "2e", 0.0364, 0.25, 0.1427], ["Sn", "2e", 0.2546, 0.25, 0.5059], ["Sn", "2e", 0.5447, 0.25, 0.1501], ["As", "2e", 0.2314, 0.25, 0.9468], ["Te", "2e", 0.6533, 0.25, 0.7108], ["Se", "2e", 0.8735, 0.25, 0.3645]], "relaxed_in": "r²SCAN+rVV10", "starting_structure": "a calculated one from the Alexandria database"}, "values": {"filled_shells": {"Sn 5s": {"electrons_per_atom": 1.8, "centre_eV": -6.38, "lower_mark_eV": -9.9, "upper_mark_eV": -1.2}, "Sn 5p": {"electrons_per_atom": 1.9, "centre_eV": null, "lower_mark_eV": null, "upper_mark_eV": -1.3}, "As 4s": {"electrons_per_atom": 1.7, "centre_eV": -10.86, "lower_mark_eV": -12.4, "upper_mark_eV": -5.5}, "As 4p": {"electrons_per_atom": 3.6, "centre_eV": -3.22, "lower_mark_eV": -7.5, "upper_mark_eV": -0.9}, "Te 5s": {"electrons_per_atom": 1.8, "centre_eV": -11.36, "lower_mark_eV": -12.2, "upper_mark_eV": -7.1}, "Te 5p": {"electrons_per_atom": 4.3, "centre_eV": -2.88, "lower_mark_eV": -6.3, "upper_mark_eV": -0.9}, "Se 4p": {"electrons_per_atom": 4.5, "centre_eV": -3.51, "lower_mark_eV": -7.0, "upper_mark_eV": -1.4}}, "states_at_the_fermi_level_per_eV_per_atom": 0.36, "mean_states_per_eV_per_atom_in_ranges_from_the_fermi_level": {"−1.5 to 0 eV": 0.37, "−0.3 to 0 eV": 0.37, "0 to 0.3 eV": 0.3, "0 to 1.5 eV": 0.32}, "shares_at_the_fermi_level_percent": {"Sn 5s": 24, "Te 5p": 21, "As 4p": 21, "Sn 5p": 19, "Se 4p": 10, "As 4s": 1, "Te 5s": 1, "the rest": 4}, "states_at_the_fermi_level_per_eV_per_atom_of_its_element": {"Sn 5s": 0.17, "Sn 5p": 0.13, "As 4s": 0.03, "As 4p": 0.45, "Te 5s": 0.018, "Te 5p": 0.45, "Se 4p": 0.22}}, "ground_state": {"method": "r²SCAN+rVV10", "program": "our DFT code", "energy_above_hull_meV_per_atom": 77, "magnetic_order": "none"}, "notes_on_the_results": {"notes": ["Part of Sn 5p lies far down, among the s bands, which pull its lower mark down to −11.8 eV, and can pull its centre too, which comes out at −4.30 eV, so neither is given as a value.", "Within 1.5 eV of the Fermi level the density of states, per eV and atom and averaged over about 0.1 eV, is highest (0.55) at the lower end of that range. Within 1.5 eV of the Fermi level it is lowest (0.15) at +0.50 eV."]}, "run_times": {"this_property": ["Our DFT code, r²SCAN+rVV10 single point with density of states (12 atoms, 180 k-points, 864-point k-mesh for the density of states): 43 s on 16 vCPUs (AMD EPYC)."]}}